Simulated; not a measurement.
{"formula": "SbF5", "space_group": "C2/c", "property": "surface energy and band edges", "of": {"face": "(1 1 0)", "termination": "F, with F at 0.26 Å, F at 0.79 Å, F at 1.07 Å and F at 1.56 Å beneath it as cut"}, "method": {"name": "r²SCAN+rVV10 on a slab, with HSE06 for the band edges that are marked so", "program": "dft", "known_error": "In our tests on ten faces, ionisation energies were on average 0.4 eV off in HSE06 and 0.8 in r²SCAN, and up to 1.1 and 1.7 too low (MgO), and seven faces' affinities 0.3 and 0.4 eV off on average, and up to 0.9 and 1.2; the surface energy is untested."}, "notes": ["Layers, chains or molecules can stay where the learned potential left them, with forces under the limit, so the outer atoms' moves are unsure.", "The cut breaks no bond between nearest neighbours.", "The slab is bare and stoichiometric. A learned potential (PET-OMat) chose its cut and starting positions, from which r²SCAN+rVV10 relaxed it, with its middle held. A reconstruction may have been missed.", "The values leave out spin–orbit coupling.", "The remaining notes are on the crystal's structure and ground state.", "The gap of a halide in r²SCAN+rVV10 is typically 25 to 35% too narrow, by our tests."], "caution": "The crystal's structure or ground state is in some doubt; see the notes after the results.", "structure": {"cell": {"a": 9.496, "b": 4.891, "c": 7.557, "beta": 113.87}, "sites": [["Sb", "4a", 0, 0, 0], ["F", "4e", 0, 0.1543, 0.25], ["F", "8f", 0.0925, 0.314, 0.959], ["F", "8f", 0.1924, 0.1523, 0.6382]], "relaxed_in": "r²SCAN+rVV10", "starting_structure": "a calculated one from the Alexandria database", "slab": {"atoms": 60, "thickness_A": 21.3, "surface_cell": {"a": 5.34, "b": 7.56, "gamma": 111.1}}}, "values": {"surface_energy_J_per_m2": 0.14, "ionisation_energy_eV": 10.89, "electron_affinity_eV": 6.11, "ionisation_energy_hse06_eV": 12.12, "electron_affinity_hse06_eV": 5.82, "gap_at_face_eV": 4.79, "tensile_surface_stress_averaged_over_directions_N_per_m": -0.1, "outer_atoms_move_out_from_slab_middle_A": {"F": 0.02}}, "ground_state": {"method": "r²SCAN+rVV10", "program": "dft", "energy_above_hull_meV_per_atom": 0, "magnetic_order": "none"}, "notes_on_the_results": {"notes": ["The remaining notes are on the crystal's structure and ground state.", "The crystal's relaxation moved far from the starting structure."]}, "run_times": {"this_property": ["The learned potential PET-OMat, first guess at the structure, which DFT may not use (12 atoms): 9 s on 4 vCPUs (Intel Xeon).", "The learned potential PET-OMat, screening and relaxations of candidate slabs, 3 runs (at most 128 atoms): from 51 s (1 face) to 9.6 min (18 faces) on 16 vCPUs (AMD EPYC), summing to 12 min.", "r²SCAN+rVV10 relaxation in a fixed cell, 6 runs (cell with vacuum): from 11 s (36 atoms, 12 k-points, 4 steps) to 1.7 min (132 atoms, 6 k-points, 4 steps) on 16 vCPUs (Intel Xeon), summing to 4.2 min.", "r²SCAN+rVV10 single point, 8 runs (cell with vacuum): from 7 s (36 atoms, 6 k-points) to 74 s (132 atoms, 6 k-points) on 16 vCPUs (Intel Xeon), summing to 4.1 min.", "r²SCAN+rVV10 single point, 4 runs: from 9 s (12 atoms, 72 k-points) to 22 s (36 atoms, 6 k-points, cell with vacuum) on 4 vCPUs (Intel Xeon), summing to 53 s.", "r²SCAN+rVV10 single point with band energies, 3 runs (cell with vacuum): from 56 s (60 atoms, 15 k-points, bands at 22 k-points) to 2.2 min (132 atoms, 6 k-points, bands at 17 k-points) on 16 vCPUs (Intel Xeon), summing to 4.3 min.", "r²SCAN+rVV10 single point with band energies, 2 runs (12 atoms, bands at 1 k-point): 6 s (30 k-points) and 7 s (60 k-points) on 4 vCPUs (Intel Xeon).", "HSE06 single point with band energies (12 atoms, 30 k-points, bands at 1 k-point): 12 s on 16 vCPUs (AMD EPYC).", "HSE06 single point, 3 runs (cell with vacuum): from 41 s (36 atoms, 6 k-points) to 95 s (84 atoms, 2 k-points) on 16 vCPUs (Intel Xeon), summing to 3.0 min.", "Together these used 7.5 vCPU-hours.", "These runs were for 3 cuts of its faces together."]}}